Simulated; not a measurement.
{"formula": "CrMoF6", "space_group": "R-3", "property": "dielectric response", "method": {"name": "r²SCAN+U (U = 1 eV on Cr and 2.7 eV on Mo) finite displacements for the vibrations and the Born charges, by forces and Berry phases, and HSE06 perturbation theory for the electronic permittivity, at 0 K, in its magnetic order and averaged over that order's domains", "program": "dft", "known_error": "In our tests of this method on magnetic insulators in which HSE06 gave a value, most of them with a U, the electronic permittivity was typically 5% from the measured one (12 crystals, whose mean errors reached 10%), and the static one typically 7% (15, many measured at room temperature, whose mean errors reached 21%), but no tested crystal had a moment on a 4d or 5d metal."}, "notes": ["Perturbation theory here doesn't take r²SCAN with spin, so the electronic permittivity is HSE06's, on the same structure.", "The indices and the reflectance, at normal incidence, hold well below the gap and above the vibrations, and the polarisability is by Clausius and Mossotti's relation. A single permittivity is a mean over directions, and the single index and the reflectance follow from the mean electronic permittivity. The principal indices are listed lowest first, and the birefringence is their spread.", "Tensors have x along a and y in the plane of a and b, and a Born tensor is that of the atom at its site's listed position, with a row for each direction of the field.", "The listed frequencies are harmonic, at Γ and transverse, with each degenerate set given once. Stability away from Γ wasn't calculated.", "The remaining notes are on the crystal's structure and ground state.", "The gap in r²SCAN+U may be too narrow, but a U on Mo or W can also open a gap in a crystal that is really a metal.", "r²SCAN+U can choose the wrong magnetic order, or give one to a crystal that really has none."], "structure": {"cell": {"a": 5.067, "c": 13.883}, "sites": [["Cr", "3a", 0, 0, 0], ["Mo", "3b", 0, 0, 0.5], ["F", "18f", 0.0156, 0.3725, 0.7467]], "relaxed_in": "r²SCAN+U (U = 1 eV on Cr and 2.7 eV on Mo)", "starting_structure": "a calculated one from the Materials Project"}, "values": {"static_permittivity": 5.07, "electronic_permittivity": 2.63, "ionic_permittivity": 2.44, "refractive_index": 1.62, "principal_refractive_indices": [1.61, 1.61, 1.643], "birefringence": 0.034, "reflectance_below_the_gap": 0.056, "electronic_polarisability_Å3_per_formula_unit": 8.64, "static_permittivity_tensor": [[4.87, 0, 0], [0, 4.87, 0], [0, 0, 5.47]], "electronic_permittivity_tensor": [[2.59, 0, 0], [0, 2.59, 0], [0, 0, 2.7]], "born_charges_e": [{"site": "Cr", "mean": 3.52, "tensor": [[3.41, 0.49, 0], [-0.49, 3.41, 0], [0, 0, 3.74]]}, {"site": "Mo", "mean": 3.57, "tensor": [[3.48, -0.41, 0], [0.41, 3.48, 0], [0, 0, 3.74]]}, {"site": "F", "mean": -1.18, "tensor": [[-1.42, -0.48, 0.81], [-0.45, -0.88, 0.47], [0.81, 0.48, -1.25]]}], "infrared_active_frequencies_cm-1": [197, 216, 243, 265, 397, 399, 514, 514], "permittivity_that_each_adds": [0.1, 0.11, 0.2, 0.15, 0.03, 0.16, 1.05, 0.64], "other_optical_frequencies_cm-1": [141, 237, 263, 297, 526, 629], "highest_polar_longitudinal_frequency_cm-1": 681}, "ground_state": {"method": "r²SCAN+U", "program": "dft", "energy_above_hull_meV_per_atom": 0, "magnetic_order": "ferrimagnetic"}, "notes_on_the_results": {"notes": ["Of the 2.44 that the ions add to the mean permittivity, 1.05 comes from the vibration at 514 cm⁻¹ (kinetic energy 72% F and 25% Cr), 0.64 from that at 514 cm⁻¹ (70% F and 28% Cr) and 0.20 from that at 243 cm⁻¹ (49% F, 29% Mo and 23% Cr). The lowest vibration that adds 0.1 or more is at 216 cm⁻¹ (70% F and 28% Mo), and adds 0.11. The polar vibrations' mean frequency, weighted by what each adds and taken over inverse squares, is 389 cm⁻¹. That leaves out those under 216 cm⁻¹, which together add only 0.10.", "The lowest optical vibration's kinetic energy is 100% F, and the highest one's 100% F.", "The structure's symmetry forbids piezoelectricity.", "For comparison, the crystal was relaxed again and calculated wholly in PBEsol, with a U of 2.8 eV on Cr and 4.38 eV on Mo. Its volume there is 1.2% larger. That gives a mean electronic permittivity of 2.83 and a static one of 5.30, with the lowest vibration at 129 cm⁻¹. That relaxation, and any run in PBEsol with phonons or Berry phases, count in this record's times, but not in its values.", "The remaining notes are on the crystal's structure and ground state.", "The crystal's relaxation began in space group P-1 with 8 atoms in the primitive cell, and ended within 0.03 Å of the higher symmetry of space group R-3."]}, "run_times": {"this_property": ["r²SCAN+U finite-difference Γ-point phonons with their ground state (8 atoms, 108 k-points, spin-polarised): 4.9 min on 16 vCPUs (AMD EPYC).", "r²SCAN+U single point with Berry-phase polarisation, 25 runs (8 atoms, 5×5×5 k-mesh, spin-polarised): 49 to 75 s each on 4 vCPUs (AMD EPYC), summing to 28 min.", "HSE06 single point (8 atoms, 3×3×3 k-mesh, spin-polarised): 12 s on 16 vCPUs (AMD EPYC).", "HSE06 DFPT permittivity and Born charges with their ground state (8 atoms, 3×3×3 k-mesh, 4×4×4 k-mesh for the field's response in a reduced basis, 384-point k-mesh for the sum of the electric susceptibility, 3×3×3 k-mesh for the exact exchange in that response, spin-polarised): 28 min on 16 vCPUs (AMD EPYC).", "PBEsol+U single point, 2 runs (8 atoms, spin-polarised): 9 s (108 k-points) and 12 s (432 k-points) on 4 vCPUs (AMD EPYC).", "PBEsol+U relaxation (8 atoms, 108 k-points, spin-polarised, 7 steps): 11 s on 16 vCPUs (AMD EPYC).", "PBEsol+U single point with band energies, 2 runs (8 atoms, 432 k-points, spin-polarised): 15 s (bands at 22 k-points) and 17 s (bands at 92 k-points) on 4 vCPUs (AMD EPYC).", "PBEsol+U DFPT Γ-point phonons, permittivity and Born charges with their ground state (8 atoms, 98 k-points, spin-polarised): 46 s on 16 vCPUs (AMD EPYC).", "Together these used 11 vCPU-hours."]}}